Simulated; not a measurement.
{"formula": "Sc2Ni2Al", "space_group": "Immm", "property": "orbital make-up of the electronic states", "method": {"name": "r²SCAN, with Löwdin's projections of the states", "program": "our DFT code", "known_error": "In our tests on 61 crystals, our DFT code and VASP agreed within 0.05 eV on a centre and 1 point on a share nine times in ten, but another choice of orbitals often changes a share by 10 to 60% of itself, and typically moves a centre by 0.1 eV, or by 0.3 for an early metal's d and 0.7 for a metal's p."}, "notes": ["Our DFT code projects the states on free atoms' orbitals, made orthogonal by Löwdin's method, and our own script averages over energy, so counts and shares are approximate.", "A shell's centre is the mean energy of the middle 80% of its filled states, over all its element's atoms, and its marks are the means around their 10% and 90% points. Its count includes its share of the bonds, so a formally empty shell has one too.", "Energies are from the Fermi level, and states are counted down to −12 eV, or −17 for Sc 3d and Al 3p. A shell may have gaps between its marks, so its centre is a mean and needn't be a level. Weight in a distant band can pull a mark far out, and the centre too.", "Densities of states are of both spins, and are converged to about 5%, except beside narrow peaks and in dips. Those at the Fermi level are averaged over about 0.1 eV, so beside a steep edge they take in its tail.", "The rest of the states lies in shells that aren't named, such as most elements' outer s, or in no orbital, as between the atoms. Most metals' empty p shells aren't projected on, so their neighbours' counts and shares take in part of that weight.", "The d shell of Sc is wide enough to take in part of the neighbours' states, so its weight in the filled states and at the Fermi level can be too high."], "values": {"filled_shells": {"Sc 3d": {"electrons_per_atom": 1.9, "centre_eV": -2.09, "lower_mark_eV": -4.4, "upper_mark_eV": -0.3}, "Ni 3d": {"electrons_per_atom": 8.9, "centre_eV": -2.26, "lower_mark_eV": -3.2, "upper_mark_eV": -1.3}, "Al 3p": {"electrons_per_atom": 2.7, "centre_eV": -2.79, "lower_mark_eV": -5.0, "upper_mark_eV": -0.4}}, "states_at_the_fermi_level_per_eV_per_atom": 0.6, "mean_states_per_eV_per_atom_in_ranges_from_the_fermi_level": {"−1.5 to 0 eV": 0.72, "−0.3 to 0 eV": 0.6, "0 to 0.3 eV": 0.62, "0 to 1.5 eV": 0.93}, "shares_at_the_fermi_level_percent": {"Sc 3d": 41, "Ni 3d": 27, "Al 3p": 20, "the rest": 12}, "states_at_the_fermi_level_per_eV_per_atom_of_its_element": {"Sc 3d": 0.61, "Ni 3d": 0.41, "Al 3p": 0.61}}, "structure": {"cell": {"a": 4.1, "b": 5.144, "c": 7.582}, "sites": [["Sc", "4i", 0, 0, 0.2963], ["Ni", "4g", 0, 0.269, 0], ["Al", "2b", 0, 0.5, 0.5]], "relaxed_in": "r²SCAN", "starting_structure": "a calculated one from the Open Quantum Materials Database"}, "ground_state": {"method": "r²SCAN", "program": "our DFT code", "energy_above_hull_meV_per_atom": 0, "magnetic_order": "none"}, "notes_on_the_results": {"notes": ["Within 1.5 eV of the Fermi level the density of states, per eV and atom and averaged over about 0.1 eV, is highest (1.42) at −1.45 eV. Within 1.5 eV of the Fermi level it is lowest (0.53) at −0.65 eV."]}, "run_times": {"this_property": ["Our DFT code, r²SCAN single point with density of states (5 atoms, 11×11×11 k-mesh, 20×20×20 k-mesh for the density of states): 22 s on 16 vCPUs (AMD EPYC)."]}}